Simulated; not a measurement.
{"formula": "Rh2(SO4)3", "space_group": "R-3", "property": "Seebeck coefficient against doping and temperature", "of": {"carriers": "holes"}, "method": {"name": "Boltzmann equation at a constant relaxation time, on HSE06's bands with spin–orbit coupling, as our own script fitted them to its levels and r²SCAN's", "program": "The DFT code and BoltzTraP2 26.3.1", "known_error": "In our only tests with gaps over 1 eV in r²SCAN, on three oxides and TiCoSb, whose gaps reach 2.2 eV, it fell short of all 14 measured coefficients, typically by a third."}, "notes": ["BoltzTraP2 interpolated the bands from 36 k-points that symmetry leaves distinct, and misses further points near the edges by about 5 meV.", "Each mass is that of one parabolic band with as many holes and the same conductivity or Seebeck coefficient.", "The values without an axis are for grains of all orientations side by side.", "While one sign of carrier conducts, the coefficient depends on how the relaxation time changes with energy, and not on its length. The second set of values has scattering in proportion to the density of states, which in doped crystals missed measurements by more, nearly always falling short, and sometimes had the wrong sign.", "Doping only moves the Fermi level in the static crystal's bands, which is crude at 10²¹ per cm³. Phonon drag and polarons are left out, and whether the crystal can be so doped or so heated isn't calculated.", "The remaining notes are on the crystal's structure and ground state.", "In our tests on compounds of Rh, Ir, Pd, Pt or Au with oxygen or a halogen, the gap in r²SCAN was typically 30 to 50% narrower than HSE06's, which may itself be too wide."], "caution": "Some of these results are doubtful; see the notes after them.", "values": {"net_doping_per_cm3": [1e+18, 1e+19, 1e+20, 1e+21], "seebeck_coefficient_microvolt_per_K": {"300 K": [768, 569, 371, 171], "600 K": [819, 620, 422, 223], "900 K": [851, 653, 454, 256]}, "seebeck_coefficient_with_scattering_by_density_of_states_microvolt_per_K": {"300 K": [768, 570, 372, 180], "600 K": [834, 635, 437, 240], "900 K": [865, 667, 468, 270]}, "seebeck_coefficient_by_axis_microvolt_per_K": {"a": {"300 K": [766, 568, 369, 170], "600 K": [818, 620, 422, 223], "900 K": [846, 648, 449, 250]}, "c": {"300 K": [774, 575, 376, 173], "600 K": [821, 622, 424, 225], "900 K": [867, 669, 471, 274]}}, "conductivity_over_relaxation_time_1e18_per_ohm_m_s": {"300 K": [0.0018, 0.018, 0.18, 1.6], "600 K": [0.0011, 0.011, 0.11, 1.1], "900 K": [0.0009, 0.009, 0.089, 0.85]}, "conductivity_over_relaxation_time_by_axis_1e18_per_ohm_m_s": {"a": {"300 K": [0.0021, 0.021, 0.21, 1.8], "600 K": [0.0013, 0.013, 0.13, 1.2], "900 K": [0.001, 0.01, 0.1, 0.97]}, "c": {"300 K": [0.0012, 0.012, 0.12, 1.1], "600 K": [0.00078, 0.0078, 0.077, 0.72], "900 K": [0.00063, 0.0063, 0.063, 0.6]}}, "fermi_level_below_the_valence_band_top_eV": {"300 K": [-0.19, -0.13, -0.07, -0.01], "600 K": [-0.42, -0.3, -0.18, -0.06], "900 K": [-0.66, -0.48, -0.3, -0.12]}, "conductivity_mass_in_electron_masses": {"300 K": [15, 15, 16, 18], "600 K": [25, 25, 25, 27], "900 K": [31, 31, 32, 33]}, "seebeck_mass_in_electron_masses": {"300 K": [8.4, 8.4, 8.3, 7.4], "600 K": [6.2, 6.2, 6.2, 5.9], "900 K": [5.3, 5.3, 5.3, 5.1]}, "highest_power_factor_over_relaxation_time_1e10_W_per_m_K2_s": {"300 K": 4.7, "600 K": 5.3, "900 K": 5.6}, "doping_at_that_power_factor_per_cm3": {"300 K": 8e+20, "600 K": 1e+21, "900 K": 1e+21}, "seebeck_coefficient_at_that_power_factor_microvolt_per_K": {"300 K": 194, "600 K": 223, "900 K": 256}, "gap_of_these_bands_eV": 3.61}, "structure": {"cell": {"a": 8.128, "c": 22.187}, "sites": [["Rh", "6c", 0, 0, 0.1432], ["Rh", "6c", 0, 0, 0.346], ["S", "18f", 0.0021, 0.2933, 0.7495], ["O", "18f", 0.0021, 0.7873, 0.1909], ["O", "18f", 0.0529, 0.2163, 0.0869], ["O", "18f", 0.0976, 0.2357, 0.3999], ["O", "18f", 0.0963, 0.5279, 0.3701]], "relaxed_in": "r²SCAN", "starting_structure": "a calculated one from the Materials Cloud three-dimensional crystals database, as copied in the data set Massive Atomic Diversity"}, "ground_state": {"method": "r²SCAN", "program": "dft", "energy_above_hull_meV_per_atom": 0, "magnetic_order": "none"}, "notes_on_the_results": {"notes": ["The holes are so heavy that they may hop rather than move in bands, which the calculation assumes.", "The bands are r²SCAN's, corrected by a fit to HSE06's own levels at 23 k-points. Near the edges the fit misses a point that is left out of it by about 4 meV, on average.", "The bands have a gap of 3.61 eV, against a gap of 1.98 eV in r²SCAN with spin–orbit coupling.", "Within 0.3 eV of their top, the valence bands have maxima at the zone-boundary point k = (0.5, 0, 0.5) (one valley), at the zone-boundary point k = (0, 0.5, 1) (one valley, 0.06 eV lower), at a point near k = (0.3, 0.32, 0.08) (2 valleys, 0.14 eV lower), at the zone-boundary point k = (0.5, 0, 0.5) (one valley, 0.23 eV lower) and further off at other points. Here k is in the reciprocal axes of the conventional cell. Valleys with a barrier of under 15 meV between them count as one.", "The highest power factor is sought among the dopings of 10¹⁷ to 10²¹ per cm³ that give the coefficient the carriers' own sign, and leave the Fermi level within 0.5 eV of the gap. At 600 and 900 K it is still rising at one of those limits."]}, "run_times": {"this_property": ["r²SCAN+SOC single point with band energies, 4 runs (34 atoms, 25 k-points): from 15 s (bands at 4 k-points) to 61 s (bands at 43 k-points) on 16 vCPUs (AMD EPYC), summing to 2.2 min.", "Gaussian-process model of a hybrid's correction to the bands, 3 runs: 1 to 2 s each on 4 vCPUs (AMD EPYC), summing to 5 s.", "HSE06+SOC single point with band energies, 3 runs (34 atoms, 2×2×2 k-mesh, light settings): from 44 s (bands at 1 k-point) to 2.6 min (bands at 9 k-points) on 32 vCPUs (AMD EPYC), summing to 5.6 min.", "BoltzTraP2, band interpolation and Boltzmann transport (34 atoms, 20 bands, 36 irreducible k-points): 6 s on 4 vCPUs (AMD EPYC).", "BoltzTraP2, band interpolation and search for valleys (34 atoms, 20 bands, 36 irreducible k-points): 2 s on 4 vCPUs (AMD EPYC).", "Together these used 3.6 vCPU-hours."]}}